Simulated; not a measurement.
{"formula": "Sc2InN", "space_group": "P6_3/mmc", "property": "electric field gradients and quadrupole couplings", "method": {"name": "r²SCAN", "program": "dft", "known_error": "In our tests on 74 crystals, 83 quadrupole couplings of various elements lay typically 10% from the measured ones, and within 25% four times in five, though small ones can be far off."}, "notes": ["The gradients are for atoms at rest. Vzz is the tensor's principal value of largest size. A coupling is the size of eQVzz/h, for the isotope's tabulated quadrupole moment Q (Stone, IAEA, INDC(NDS)-0833, 2021).", "Spin–orbit coupling is left out, which can move the gradients at and beside In. In our tests it moved some heavy elements' by next to nothing, and Bi's in Bi₂Se₃ by over half."], "caution": "Some of these results are doubtful; see the notes after them.", "values": {"sites": {"Sc": {"Vzz_1e21_V_per_m2": 1.18, "asymmetry": 0.0, "isotope": "45Sc", "quadrupole_coupling_size_MHz": 6.3, "highest_NQR_line_MHz": 1.35}, "In": {"Vzz_1e21_V_per_m2": -28.6, "asymmetry": 0.0, "Vzz_axis": "along c", "isotope": "115In", "quadrupole_coupling_size_MHz": 533, "highest_NQR_line_MHz": 88.8}, "N": {"Vzz_1e21_V_per_m2": 0.27, "asymmetry": 0.0, "isotope": "14N", "quadrupole_coupling_size_MHz": 0.132, "highest_NQR_line_MHz": 0.099}}}, "structure": {"cell": {"a": 3.267, "c": 14.837}, "sites": [["Sc", "4f", "1/3", "2/3", 0.5808], ["In", "2c", "1/3", "2/3", 0.25], ["N", "2a", 0, 0, 0]], "relaxed_in": "r²SCAN", "starting_structure": "a calculated one, made by putting other elements into a structure from the Materials Project or the Crystallography Open Database and relaxing it with the learned potential PET-OMat"}, "ground_state": {"method": "r²SCAN", "program": "dft", "energy_above_hull_meV_per_atom": 40, "magnetic_order": "none"}, "notes_on_the_results": {"notes": ["By Löwdin's projections, In's p orbital along the axis of Vzz holds 1.16 electrons, and the two across it 0.64 each on average. These counts move charge from anions to cations, so they compare only between sites with like neighbours, and to about 0.03 electron. In our tests such counts followed large changes of a gradient, but not always those of about 10%.", "At Sc and N, a coarser mesh of k-points may change the gradient by up to a quarter, or by 0.04 × 10²¹ V/m² where it is small."]}, "run_times": {"this_property": ["r²SCAN single point with electric field gradients (8 atoms, 3,750 k-points): 10 s on 16 vCPUs (AMD EPYC).", "r²SCAN single point with electric field gradients (8 atoms, 1,805 k-points): 13 s on 4 vCPUs (AMD EPYC).", "r²SCAN single point (8 atoms, 900 k-points): 17 s on 4 vCPUs (AMD EPYC).", "Together these used 4.7 vCPU-minutes."]}}